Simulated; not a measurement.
{"formula": "Sc2TeSe", "space_group": "R3m", "property": "phonon-limited electrical resistivity", "method": {"name": "An attempt at harmonic phonons and their coupling to the electrons by linear response in r²SCAN, without spin–orbit coupling, and then at the Boltzmann equation, whose result our own script scales to the converged plasma energy", "program": "dft"}, "notes": ["Te and Se are ordered here on sites with like surroundings, over which a real sample may mix them at random. The resistivity is the ordered model's. Scattering by disorder is left out, and can far outweigh the phonons', so the disordered alloy's may be many times higher.", "The DFT code relaxed the crystal again in r²SCAN, where its volume is the same. Linear response gave its harmonic phonons and their coupling to the electrons, on a mesh that stands for a supercell 11 Å wide. The electrons' smearing of 0.4 eV, with which the phonons were calculated, can hide a weak charge-density wave. For the sums over the Fermi surface, the phonons and their coupling were interpolated onto a much denser mesh."], "caution": "Some of these results are doubtful; see the notes after them.", "structure": {"cell": {"a": 3.899, "c": 20.664}, "sites": [["Sc", "3a", 0, 0, 0], ["Sc", "3a", 0, 0, 0.1879], ["Te", "3a", 0, 0, 0.4258], ["Se", "3a", 0, 0, 0.5966]], "relaxed_in": "r²SCAN", "starting_structure": "a calculated one from the Alexandria database"}, "values": {"resistivity_300K_microohm_cm": null}, "ground_state": {"method": "r²SCAN", "program": "dft", "energy_above_hull_meV_per_atom": 43, "magnetic_order": "none"}, "notes_on_the_results": {"notes": ["No value is given. It is a semimetal or a poor metal, with a plasma energy of 0.8 eV in r²SCAN, whose few carriers depend too much on the functional and the mesh.", "The run's numbers follow all the same. They may be far off.", "By the Boltzmann equation, phonons give a perfect crystal 88.8 μΩ cm at 300 K, as the inverse of its mean conductivity. It is 72.5 in the plane of a and b, and 162 along c.", "Carriers, in r²SCAN: a plasma energy of 0.83 eV, 0.09 states per eV per atom at the Fermi level, and a root mean square speed of 0.26 × 10⁶ m/s. The plasma energy is a root mean square over directions. It is 0.923 in the plane of a and b, and 0.619 along c. The density of states is averaged over much less than 0.1 eV, and a mean over that range differs from it.", "Scattering: λ = 0.06, and λ_tr = 0.06 with each collision counted by how much it turns the current. Half of λ_tr comes from phonons under 22.6 meV. The lifetime, by Drude's formula, is 79.1 fs.", "In μΩ cm, the resistivity is 1207 λ_tr over the square of the plasma energy in eV, times 0.95 for how fully 300 K excites the phonons, and times 0.93 for the rest: the current favours the states that scatter least, and the bands change within kT of the Fermi level. With only the temperature and the phonons' excitation changed, as in Ziman's formula, it rises by 0.369% per K at 300 K, and falls to 12.5 μΩ cm at 77 K, where that formula errs high. Half of the resistivity at 77 K comes from phonons under 14.9 meV.", "The mean free path, weighted by the current, is 24.8 nm. A square wire 8 nm wide along the best of three directions at right angles would have 198 μΩ cm, if its walls scatter every electron diffusely. Wires in other directions may differ: in our two tests on cubic metals, they gave up to 7% more in NiAl, and about twice as much in ReO₃.", "By Drude's formula, the resistivity is scaled from the plasma energy on the Fermi surface's mesh to the converged one. The mean free path isn't scaled, and its change with the mesh isn't given. With an eighth of the points on the mesh for the Fermi surface, the resistivity comes out 2% lower, and changes by up to 2% along single directions, and the wire's differs by 1%. The full mesh's density of states is within 3% of the converged one. The phonons' own mesh wasn't refined. At q = (0, 0, 1.5) and q = (0.5, 0, 0.5) in the reciprocal axes of the cell that is given, where a distortion would double the primitive cell, the phonons are merely interpolated, so an instability there could be missed.", "The remaining notes are on the crystal's structure and ground state.", "The crystal lies 43 meV per atom above another structure of this formula, one built by analogy with a form of Sc₂CTe, in space group P6_3/mmc.", "The ground state's bands, in r²SCAN, touch or overlap only slightly, and that functional can close a real gap."], "on_the_method": {"known_error": "In our tests it gave 0.35 to 1.6 times the measured resistivities of 37 compounds, and typically 0.85 times. Those runs had passed the checks that this one failed."}}, "run_times": {"this_property": ["r²SCAN single point (4 atoms, 108 k-points): 6 s on 4 vCPUs (AMD EPYC).", "r²SCAN relaxation (4 atoms, 500 k-points, 2 steps): 11 s on 4 vCPUs (AMD EPYC).", "r²SCAN relaxation (4 atoms, 2,916 k-points, 2 steps): 14 s on 16 vCPUs (AMD EPYC).", "r²SCAN DFPT electron–phonon coupling with its ground state, Boltzmann resistivity and Eliashberg equations (4 atoms, 432 k-points, 16-point q-mesh, 8,192-point fine k- and q-mesh): 11 min on 16 vCPUs (AMD EPYC).", "Together these used 3.1 vCPU-hours."]}}